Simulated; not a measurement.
{"formula": "Cd2SnGeP4", "space_group": "I-4", "property": "vacancy", "of": {"defect": "Cd vacancy", "site": ["Cd", "2a", 0, 0, 0], "charge": 0}, "method": {"name": "r²SCAN supercell, relaxed in a fixed cell", "program": "dft", "known_error": "In 25 pure metals the vacancy's energy was 0.3 eV from the measured one on average and up to 1.1 eV off, and five vacancies other than O's in compounds with a gap were 0.2 to 1.1 eV too low; no alloy or metallic compound was checked, and of magnetic compounds only two oxides, whose O vacancies were 0.3 and 0.9 eV too high."}, "notes": ["It is in a supercell of 64 atoms that repeats every 11.7 Å.", "In the compound the chemical potential of Cd is at most its element's, and wherever it is lower, the vacancy costs less by as much.", "This functional tends to spread holes that may really be localised, with a distortion and a deep level, and no starting structure was made to localise a single one.", "Only the neutral defect was calculated, though in a crystal with a gap a charged one may cost less.", "An element's sites are numbered in the order in which the structure lists them.", "The values leave out spin–orbit coupling."], "caution": "Some of these results are doubtful; see the notes after them.", "structure": {"cell": {"a": 5.845, "c": 11.227}, "sites": [["Cd", "2a", 0, 0, 0], ["Cd", "2c", 0, 0.5, 0.25], ["Sn", "2b", 0, 0, 0.5], ["Ge", "2d", 0, 0.5, 0.75], ["P", "8g", 0.2293, 0.2649, 0.6309]], "relaxed_in": "r²SCAN", "starting_structure": "a calculated one from the Open Quantum Materials Database"}, "values": {"formation_energy_with_its_atom_put_in_its_element_eV": 2.93, "the_same_with_no_atom_moved_eV": 3.53, "element_as": "hcp Cd (space group P6_3/mmc)", "change_of_net_moment_muB": 0.0}, "ground_state": {"method": "r²SCAN", "program": "dft", "energy_above_hull_meV_per_atom": 4, "magnetic_order": "none"}, "notes_on_the_results": {"notes": ["Of the sites that DFT relaxed, the cheapest is Cd1.", "Relaxing moves the nearest atoms: 4 P by 0.28 Å inwards.", "The crystal's gap in r²SCAN is 1.01 eV, and the vacancy leaves 2.0 holes in the valence band or near it. Electrons or holes crowd the band of so small a cell, and an estimate of that, 0.26 eV, has been taken off the energy. Even so, the vacancy's energy can lie 0.5 eV from a lone one's.", "A learned potential (PET-OMat) gave DFT its first guesses, and found no other low minimum by pushing the atoms around this vacancy. Four further starting structures for DFT had a new bond between two of the vacancy's anions. Those gave no clearly lower form. Also relaxed: Cd2 from its first guess, 0.04 eV higher (its largest move is P's 0.23 Å); Cd1 from a starting structure with bonded anions, 0.49 eV higher (its largest move is P's 1.35 Å and its shortest new contact is P–P at 2.28 Å); Cd2 from a starting structure with bonded anions, 0.70 eV higher (its largest move is P's 1.11 Å and its shortest new contact is P–P at 2.36 Å).", "The remaining notes are on the crystal's structure and ground state.", "At its size, the gap in r²SCAN is typically 20 to 40% too narrow, by our tests, and can be under half the real one."]}, "run_times": {"this_property": ["The learned potential PET-OMat, relaxations of a supercell with a vacancy (63 atoms, 2 defect positions): 20 s on 16 vCPUs (Intel Xeon).", "r²SCAN relaxation in a fixed cell, 9 runs (9 k-points): from 23 s (64 atoms, 4 steps) to 85 s (63 atoms, 10 steps) on 16 vCPUs (AMD EPYC), summing to 8.0 min.", "r²SCAN single point, 17 runs (63 atoms): from 18 s (9 k-points) to 77 s (9 k-points, spin-polarised) on 16 vCPUs (AMD EPYC), summing to 13 min.", "r²SCAN single point, 2 runs (8 atoms): 9 s (72 k-points) and 10 s (128 k-points) on 4 vCPUs.", "Together these used 5.8 vCPU-hours.", "Its runs, timed or not, include those on the perfect crystal, but not any shared ones behind its element's energy."]}}